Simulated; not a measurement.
{"formula": "C3H6N4O", "space_group": "P2_1/c", "property": "band gap", "method": {"name": "HSE06, without phonons or spin–orbit coupling, but for the values that name the coupling", "program": "dft", "known_error": "In our tests on crystals of molecules or rare-gas atoms, HSE06's gap was 2 to 4.6 eV narrower than our G₀W₀'s and 3.8 narrower than one measured band gap, though 0.3 above one edge of absorption."}, "notes": ["HSE06's band edges were sought on its k-mesh, at points where the ground state's bands lie at or near their edges, and where its own levels pointed to a narrower gap. So a place that symmetry doesn't fix is usually taken from those bands, and is only rough.", "Coordinates of k are in the reciprocal axes of the conventional cell."], "values": {"band_gap_eV": 6.22, "gap_type": "indirect", "valence_top_at": "zone-boundary point k = (0.5, 0, 0)", "conduction_bottom_at": "near k = (0.07, 0, −0.38)", "least_direct_gap_eV": 6.26, "least_direct_gap_at": "near k = (0.07, 0, −0.31)", "band_gap_with_spin_orbit_eV": 6.21}, "structure": {"cell": {"a": 7.579, "b": 8.639, "c": 8.764, "beta": 121.33}, "sites": [["C", "4e", 0.0098, 0.0434, 0.2447], ["C", "4e", 0.2023, 0.5557, 0.8339], ["C", "4e", 0.3114, 0.0895, 0.8], ["H", "4e", 0.0101, 0.1207, 0.1466], ["H", "4e", 0.0029, 0.6107, 0.156], ["H", "4e", 0.1989, 0.6382, 0.737], ["H", "4e", 0.3309, 0.7034, 0.031], ["H", "4e", 0.3054, 0.0447, 0.6823], ["H", "4e", 0.3357, 0.0205, 0.3761], ["O", "4e", 0.2115, 0.6324, 0.9808], ["N", "4e", 0.1754, 0.0521, 0.8472], ["N", "4e", 0.23, 0.1235, 1.0018], ["N", "4e", 0.3955, 0.2012, 0.0464], ["N", "4e", 0.4504, 0.1824, 0.9234]], "relaxed_in": "r²SCAN+rVV10", "starting_structure": "a measured one from the Crystallography Open Database"}, "ground_state": {"method": "r²SCAN+rVV10", "program": "dft", "energy_above_hull_meV_per_atom": 299, "band_gap_eV": 4.81, "magnetic_order": "none"}, "notes_on_the_results": {"notes": ["The gap with spin–orbit coupling is HSE06's, less the 0.01 eV that the coupling takes from the gap in r²SCAN on this structure.", "The remaining notes are on the crystal's structure and ground state.", "Its volume ends 8% smaller and its cell's b ends 6% shorter than in the measured structure from which it began. The calculation leaves out thermal and zero-point expansion."]}, "run_times": {"this_property": ["HSE06 single point with band energies (56 atoms, 20 k-points, bands at 8 k-points): 25 s on 16 vCPUs (AMD EPYC).", "r²SCAN single point, 2 runs (56 atoms): 7 s (3×3×3 k-mesh) and 11 s (90 k-points) on 16 vCPUs (AMD EPYC).", "r²SCAN single point with band energies, 3 runs (56 atoms, 3×3×3 k-mesh): from 6 s (bands at 20 k-points) to 21 s (bands at 72 k-points) on 16 vCPUs, summing to 35 s.", "r²SCAN+SOC single point with band energies (56 atoms, 3×3×3 k-mesh, with a search for the band edges over many further k-points): 16 s on 16 vCPUs (AMD EPYC).", "Together these used 25 vCPU-minutes.", "Of these, the runs added for a study of the band edges with spin–orbit coupling (methods run: r²SCAN, r²SCAN+SOC) used 18 vCPU-minutes.", "A calculation may also rest on runs that weren't added for it."]}}